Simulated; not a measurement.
{"formula": "La3Ni3Zn", "space_group": "Cmcm", "property": "surface energy and work function", "of": {"face": "(0 0 1)", "termination": "half a plane of LaNi, with La at 1.99 Å beneath it as cut"}, "method": {"name": "r²SCAN on a slab", "program": "dft", "known_error": "In our r²SCAN tests, work functions were 0.2 eV too low on average and up to 0.7 (37 faces of 16 crystals), and five elements' mean surface energies within 21% of measurement; compounds' are untested."}, "notes": ["The slab has no spin, so any moment that Ni would take up at the face is left out.", "The surface stress is rough: in our test on one face of a metal, it went from 0.8 to 1.9 N/m with the mesh and the thickness.", "The cut leaves half of one plane on each side, and a face that ends in a whole plane can have very different values.", "The cut breaks 23.2 La–Ni (3.04 to 3.20 Å), 18.6 La–La (3.46 to 3.98 Å), 4.6 La–Zn (3.41 Å) and 4.6 Ni–Ni (2.64 Å) bonds per nm², for the two new faces together.", "The slab is bare and stoichiometric. A learned potential (PET-OMat) chose its cut and starting positions, from which r²SCAN relaxed it, with its middle held. A reconstruction may have been missed, and no other thickness was tried."], "structure": {"cell": {"a": 4.284, "b": 10.061, "c": 13.655}, "sites": [["La", "4c", 0, 0.0067, 0.25], ["La", "8f", 0, 0.2877, 0.1043], ["Ni", "4c", 0, 0.7034, 0.25], ["Ni", "8f", 0, 0.4286, 0.5829], ["Zn", "4a", 0, 0, 0]], "relaxed_in": "r²SCAN", "starting_structure": "a calculated one from the Materials Project", "slab": {"atoms": 28, "thickness_A": 13.7, "surface_cell": {"a": 4.28, "b": 10.06, "gamma": 90.0}}}, "values": {"surface_energy_J_per_m2": 0.94, "work_function_eV": 2.88, "tensile_surface_stress_averaged_over_directions_N_per_m": 0.5, "outer_atoms_move_out_from_slab_middle_A": {"La": -0.2, "Ni": -0.9}}, "ground_state": {"method": "r²SCAN", "program": "dft", "energy_above_hull_meV_per_atom": 0, "magnetic_order": "none"}, "notes_on_the_results": {"notes": ["Another cut of this face gives 0.83 J/m², as the mean of its two sides."]}, "run_times": {"this_property": ["The learned potential PET-OMat, first guess at the structure, which DFT may not use (14 atoms): 8 s on 4 vCPUs (Intel Xeon).", "The learned potential PET-OMat, screening and relaxations of candidate slabs, 4 runs (at most 112 atoms): from 49 s (1 face) to 7.0 min (14 faces) on 16 vCPUs, summing to 10 min.", "r²SCAN relaxation in a fixed cell, 3 runs (cell with vacuum): from 34 s (42 atoms, 27 k-points, 6 steps) to 2.3 min (28 atoms, 36 k-points, 5 steps) on 16 vCPUs, summing to 4.6 min.", "r²SCAN relaxation in a fixed cell (14 atoms, 81 k-points, cell with vacuum, 5 steps): 89 s on 4 vCPUs (AMD EPYC 9R45).", "r²SCAN single point, 5 runs: from 44 s (28 atoms, 78 k-points, cell with vacuum) to 3.4 min (70 atoms, 24 k-points, cell with vacuum) on 16 vCPUs, summing to 8.6 min.", "r²SCAN single point, 3 runs (14 atoms): from 68 s (169 k-points, cell with vacuum) to 3.7 min (676 k-points) on 4 vCPUs, summing to 7.3 min.", "Together these used 6.8 vCPU-hours.", "These runs were for 4 cuts of its faces together."]}}